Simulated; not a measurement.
{"formula": "C12N2Br2F8", "space_group": "P2_1/c", "property": "electric field gradients and quadrupole couplings", "method": {"name": "r²SCAN+rVV10", "program": "dft", "known_error": "In our tests on 74 crystals, 83 quadrupole couplings of various elements lay typically 10% from the measured ones, and within 25% four times in five, though small ones can be far off."}, "notes": ["The gradients are for atoms at rest. Vzz is the tensor's principal value of largest size. A coupling is the size of eQVzz/h, for the isotope's tabulated quadrupole moment Q (Stone, IAEA, INDC(NDS)-0833, 2021). A site's number counts its element's sites in the structure's order.", "The remaining notes are on the crystal's structure and ground state.", "In a crystal of molecules, the gap in r²SCAN+rVV10 was typically 35 to 45% narrower than by G₀W₀ in our tests."], "caution": "Some of these results are doubtful; see the notes after them.", "values": {"sites": {"C1": {"Vzz_1e21_V_per_m2": -1.08, "asymmetry": 0.11}, "C2": {"Vzz_1e21_V_per_m2": 3.8, "asymmetry": 0.67}, "C3": {"Vzz_1e21_V_per_m2": 3.89, "asymmetry": 0.79}, "C4": {"Vzz_1e21_V_per_m2": 3.98, "asymmetry": 0.5}, "C5": {"Vzz_1e21_V_per_m2": 4.1, "asymmetry": 0.47}, "C6": {"Vzz_1e21_V_per_m2": 2.36, "asymmetry": 0.88}, "N": {"Vzz_1e21_V_per_m2": -11.2, "asymmetry": 0.17, "isotope": "14N", "quadrupole_coupling_size_MHz": 5.52, "highest_NQR_line_MHz": 4.38}, "Br": {"Vzz_1e21_V_per_m2": 83.8, "asymmetry": 0.14, "Vzz_axis": "towards a neighbouring C", "isotope": "79Br", "quadrupole_coupling_size_MHz": 626, "highest_NQR_line_MHz": 314}, "F1": {"Vzz_1e21_V_per_m2": 28.7, "asymmetry": 0.24}, "F2": {"Vzz_1e21_V_per_m2": 28.6, "asymmetry": 0.2}, "F3": {"Vzz_1e21_V_per_m2": 28.8, "asymmetry": 0.15}, "F4": {"Vzz_1e21_V_per_m2": 28.8, "asymmetry": 0.15}}}, "structure": {"cell": {"a": 10.051, "b": 7.543, "c": 8.601, "beta": 106.94}, "sites": [["C", "4e", 0.1179, 0.0269, 0.1944], ["C", "4e", 0.1593, 0.64, 0.7655], ["C", "4e", 0.1751, 0.176, 0.2882], ["C", "4e", 0.2513, 0.6544, 0.9198], ["C", "4e", 0.2686, 0.1611, 0.4409], ["C", "4e", 0.3081, 0.5046, 0.0088], ["N", "4e", 0.0271, 0.0663, 0.0428], ["Br", "4e", 0.4369, 0.5265, 0.2132], ["F", "4e", 0.1117, 0.7104, 0.188], ["F", "4e", 0.1389, 0.1625, 0.7295], ["F", "4e", 0.286, 0.6848, 0.4826], ["F", "4e", 0.3209, 0.192, 0.0219]], "relaxed_in": "r²SCAN+rVV10", "starting_structure": "a measured one from the Crystallography Open Database"}, "ground_state": {"method": "r²SCAN+rVV10", "program": "dft", "energy_above_hull_meV_per_atom": 355, "magnetic_order": "none"}, "notes_on_the_results": {"notes": ["Among the atoms of Br, Vzz lies along 2 different directions.", "By Löwdin's projections, Br's p orbital along the axis of Vzz holds 1.13 electrons, and the two across it 1.93 each on average. These counts move charge from anions to cations, so they compare only between sites with like neighbours, and to about 0.03 electron. In our tests such counts followed large changes of a gradient, but not always those of about 10%.", "Where the asymmetry is near 1, Vzz's sign and axis say little."]}, "run_times": {"this_property": ["r²SCAN+rVV10 single point with electric field gradients (48 atoms, 72 k-points): 20 s on 16 vCPUs (Intel Xeon).", "r²SCAN+rVV10 single point (48 atoms, 72 k-points): 31 s on 16 vCPUs (Intel Xeon).", "Together these used 14 vCPU-minutes."]}}